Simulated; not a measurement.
{"film": "Mo", "face": "Mo(110)", "precursor": "MoOF4", "co_reactants": ["NH3"], "about": "A calculated cycle of thermal atomic layer deposition (ALD), in growth on one face of the film itself, so it says nothing of nucleation on another material. Its values are calculated, and use a measurement only where they say so. The precursor and the process may never have been tried, and volatility wasn't calculated. * marks an adsorbed species, (g) a gas and (s) a solid. Formulas show which atoms are joined, and no multiple bonds.", "caveat": "In rev-vdW-DF2's tests of this slab with Cl, CO and an adatom, a finer k-mesh than the energies' moved an energy of adsorption by up to 0.03 eV (1.5%), a wider cell (where the site was the same) by 0.02 eV (0.8%), and more held layers by 0.02 eV (0.9%), where the percentages are of those energies' mean size.", "series": ["Thermal ALD on Mo(110) with NH3, in which the metal's precursor changes", "Thermal ALD on Mo(110) from MoOF4, in which the co-reactant changes", "Thermal ALD from MoOF4 and NH3, in which the film or its face changes"], "conditions": "MoOF4 at 10 Pa for 2 s, then NH3 at 100 Pa for 10 s, each followed by 5 s in vacuum.", "method": {"slab": "The slab was cut from the crystal at rev-vdW-DF2's lattice (a = 3.149 Å), and is 6.7 Å thick, with its lowest 50% of atoms held.", "dft": "Plane-wave PAW DFT in our DFT code. Each adsorbed fragment and each step was calculated alone on a slab about 11 to 14 Å wide. Learned potentials proposed poses and paths, and rev-vdW-DF2 gave the structures and the adsorbates' harmonic vibrations. r²SCAN+rVV10, optB88-vdW and RPBE are single points on those. optB88-vdW is close kin to rev-vdW-DF2, so their agreement shows little. RPBE has no dispersion, and can leave a molecule unbound on those structures, which acts as a false barrier to its landing, so its kinetics means little for bulky precursors.", "network": "The steps were listed by rule: the loss of each ligand, the scissions of small fragments, chosen transfers of H and of ligands, and the ways to volatile products. A step outside that list may be faster. A metal complex or silane that any of our cycles doses is taken only in the pose in which it lands, even where a step makes it on the face. Some have a form that is lower by 0.2 to about 2 eV, so such a step can be far too slow.", "rates": "Harmonic transition-state theory, on the adsorbates' own modes less a saddle's lowest, with those under 50 cm⁻¹ raised to that, and ideal gases with their full entropy. There's no tunnelling, and equivalent paths count once. Diffusion and a molecule's landing in its adsorbed state are assumed to have no barrier. An atom joins or leaves a solid, with no barrier, as a bare adatom. On a flat face a lone one usually lies well above the solid, so the last ligand may leave more easily at a real step or island. A metal atom can also do so with one of the face's O, as at a kink, and in a further run with one halogen. Either can give etching, which may or may not be real. Where DFT's layers of a compound film's own elements, or of Al or Zn, gather into islands, atoms also pass straight between those and the solids, which can speed etching as well as growth, though a step's values are a lone adatom's. Other atoms first have to leave theirs.", "simulation": "Our own mean-field rate equations, with 15 sites a nm² and nothing fitted to measurements, ran from the clean face for up to 100 cycles. Residues can go on building up for thousands, so even a growth that isn't marked as still changing may later fall, or stop. By-products never return, one with a metal, Si or B but no C or H leaves no faster than its vapour pressure in that functional allows (where it isn't also a reactant, and the calculated solids and 100 Pa of O2 can make it up; RPBE's is often many powers of ten above the others', and can give false etching), and the face keeps its structure. In a cycle, residues stay on top and block the face, and a solid that their chemical potentials favour is only noted. The precursor was also run by itself, on the steps that all its cycles on this face share, and once more with its metal's carbides, nitrides, oxides and phosphides free to grow and one atomic layer of the film within reach. Any carbon of its own can also become graphite, with no barrier, in a third such run, and in no other. In those three its own O, and its N except on a nitride, are crowded as its other fragments are. No other solid has a surface of its own, so the model can miss the growth of an oxide that ends a real window. The cycles ended sooner only where they repeated exactly, or were very slow to integrate. Any others are marked as still changing if their deposit varied by over 5% plus 0.005 atoms a nm² in the last 30, unless they swing. A swing's mean can depend on the time steps. Bare foreign adatoms that are under 1e-20 a site name no solid, unless the face also holds islands of them, or bare carbon chains.", "crowding": "A fragment's binding weakens as in DFT's layers of it, or of one with the same two or more atoms other than H, and steeply beyond the densest, which a small cell can make too sharp for a large ligand. Any other, and NH3, is raised by the layer's spreading pressure times its van der Waals footprint, and if it's volatile by at most its binding. Any attraction in DFT's layers is left out, unless single atoms gather into islands. A gas with a calculated vapour pressure counts as volatile above 1e-4 Pa, a sharp switch that can itself start or stop the growth. Only this cycle's own layers lend their curves, so another cycle on this face may crowd the same fragment differently. A molecule that may lie on top of the layer takes almost no room, so one that evaporates slowly can pile up past a layer. A metal complex's saddle is raised as its reactants are, and any other by the mean of its two sides. There are no hydrogen bonds between unlike species, so NH3 and H2O are hindered too much. In 5678 of our rev-vdW-DF2 calculations of a fragment or a saddle in a layer of another, made after this rule was chosen, the mean rise was 0.52 eV, and 0.80 eV by this rule, whose mean error was 0.50 eV (77% of the rises' mean size). 40% of those layers were of O, CO, Cl or F, and 75% on pure metals. A full layer can jam, since a step's products need their whole size in it, which can give a false lack of growth. Growth can be very sensitive to those sizes: making one residue 7% smaller cut one cycle's a hundredfold, and giving fragments that differ only in H their own sizes, in place of one, moved some onsets by over 200 K, in several functionals alike. The model also assumes that H crowds only H, that bare metal atoms crowd only each other, that a co-reactant's own O, N, halogen, Si, B, Al or Zn species crowd only each other (but for O beside a halide or oxide precursor), and that all the rest crowd each other. In DFT's layers those groups do crowd each other. The assumption stands in for a real layer's defects and for reactions on top of it, so the groups' amounts can add up to more than a real face holds. One further run has a single group."}, "checks_against_measurements": ["This model missed our pass mark against published processes (70% of each outcome right, and temperatures within 50 K, better than guessing their median and 75% in order). So did an earlier version, whose cases guided its changes. It ran at its own doses, on flat faces, and is fitted to no case, but wasn't built blind to any. Growth counted, self-limited or not, at any temperature that the paper tried, unless one foreign solid stayed favoured. The figures are rev-vdW-DF2's. Its new cases are too few for a pass. Of 6 processes that grew the metal, it grew it in 3, but all of those are just old cases with one more dose. In 6 that grew an oxide or a nitride, it grew no metal, but nothing else either. For 7 precursors, its temperatures of decomposition were a mean 219 K from the published ones (42% of the absolute temperature; +162 K with its sign), or 120 K (23%; +40 K) if their carbon can become graphite, against 85 K for guessing their median. Many of the published ones are only upper bounds, and one is disputed. On the old cases, which are no test of the changes, it grew the metal in 19 of the 24 that did (RPBE in 4, and rev-vdW-DF2 in 2 if every adsorbate crowds every other), and wrongly in 3 of the 11 that didn't. It was off by 78 K (16%; +58 K) in 18 lowest reported temperatures of growth, against 47 K for guessing, and by 267 K (50%; +255 K) in 8 of decomposition, or 126 K (24%; +37 K) with graphite, against 86 K. Temperatures outside 50 to 650 °C count as those ends, and without graphite 9 of the 15 precursors didn't decompose below 650 °C. Most of the processes that grew the metal burn the ligands of Ru, Rh or Ir, and none confirms the model's growth from a chloride, or of a silicide or an aluminide.", "Against the tabulated enthalpies of 26 whole reactions of 12 precursors (halides, carbonyls and RuO₄), for each molecule of precursor, the mean absolute error was 1.57 eV (47% of the mean size) in rev-vdW-DF2, 1.59 (47%) in r²SCAN+rVV10, 1.94 (57%) in optB88-vdW and 1.76 (52%) in RPBE. Every one was too far uphill in every method, so the methods' spread doesn't show this error. VASP repeated three of them in all but RPBE, and was a further 0.05 to 0.36 eV uphill (2% to 13% of the error). In rev-vdW-DF2, 93 differences between them of over 0.3 eV (5.1 on average) were 15% off, and 95% had the right sign. So rev-vdW-DF2 missed our pass mark (0.5 eV and 15%). For 3 that burn two precursors' ligands, the mean absolute error was 5.53 eV (8.9% of the mean size) in rev-vdW-DF2, 4.46 (7.1%) in r²SCAN+rVV10, 5.67 (9.1%) in optB88-vdW and 4.88 (7.8%) in RPBE. So rev-vdW-DF2 missed our pass mark (the same).", "Against 15 barriers of small molecules on Ru, Rh, Ir and NiAl, derived from measurements (three are those of functionals that match molecular beams, one of them RPBE), the mean absolute error was 0.41 eV (46% of the mean size) in rev-vdW-DF2, 0.50 (55%) in r²SCAN+rVV10, 0.35 (39%) in optB88-vdW and 0.16 (18%) in RPBE. On average rev-vdW-DF2 put the 7 from the gas 0.56 eV (77%) too low, the 5 splittings on the surface 0.29 eV (31%) too low and the 3 recombinations 0.28 eV (22%) too high. In rev-vdW-DF2, 29 differences between them of over 0.2 eV (0.87 on average) were 58% off, and 86% had the right sign. So rev-vdW-DF2 missed our pass mark (0.2 eV and 25%, with differences under 50% off and 85% right in sign). RPBE met it. Trends between faces are barely tested. No measured case had a halogen, a precursor or a large ligand, or was on Mo or a silicide.", "Against 9 binding energies of H, O and small molecules on Ru, Rh and Ir, derived from measurements, the mean absolute error was 0.33 eV (29% of the mean size) in rev-vdW-DF2, 0.49 (43%) in r²SCAN+rVV10, 0.33 (29%) in optB88-vdW and 0.29 (25%) in RPBE. In rev-vdW-DF2, all of them were too strong. RPBE's error is mostly that of NH₃ and two alkanes, which it binds too weakly or not at all. In rev-vdW-DF2, 7 differences between them of over 0.2 eV (0.61 on average) were 25% off, and 100% had the right sign. So rev-vdW-DF2 missed our pass mark (0.2 eV and 25%, with differences under 50% off and 85% right in sign). Trends between faces are barely tested. No measured case had a halogen, a precursor or a large ligand, or was on Mo or a compound."], "this_network": {"fragments": 38, "steps": {"with a saddle": 60, "with no saddle on their lowest proposed path": 1, "dropped, since a fragment of theirs falls apart by itself": 1}, "layers": 9}, "how_steps_are_given": "Each functional's list is the reaction energy and the barrier (electronic, in eV), and log10 of the rate constant per second at 200, 300 and 400 °C. All are for the bare face, and count from reactants that lie apart, so crowding changes them. A rate is the constant times each reactant's coverage, and a landing's is for one site at its dose's pressure. The bonds and the prefactor are rev-vdW-DF2's, and the prefactor goes with the electronic barrier at 300 °C. The lists of fastest steps rank only scissions, chosen transfers and desorption, and not additions or most other reverse steps, which may be faster.", "cycle": {"simulation": "rev-vdW-DF2's at 475 °C", "outcome": "self-limited growth", "its last cycle's balance for each Mo atom, to two figures, without traces but with side reactions, which an endless supply of gas can make huge": "5.1 MoOF4(g) + 24 NH3(g) → Mo(s) + 1.1 MoF5(g) + 0.13 MoF4(g) + 0.76 MoOF3(g) + 2.2 MoO2F2(g) + 33 H2(g) + 12 N2(g) + 8.1 HF(g)", "doubt": "For its gases to leave at 475 °C, the model's crowding has to weaken their binding: MoO2F2's by at least 1.2 eV, MoF5's by at least 1.0 eV and MoOF3's by at least 1.2 eV. On a real face they may stay, or react in another way.", "route": "One closed route along that cycle's net flows, for one unit of Mo. Others run beside it, so its net reaction needn't be the balance.", "net": {"reaction": "2 MoOF4(g) + 2 NH3(g) → Mo(s) + MoO2F2(g) + N2(g) + 6 HF(g)", "electronic energy, and free energy at 200, 300 and 400 °C with each gas at 1 bar, in eV": {"rev-vdW-DF2": [3.77, 0.9, 0.35, -0.2], "r²SCAN+rVV10": [4.25, 1.38, 0.83, 0.28], "optB88-vdW": [4.06, 1.19, 0.65, 0.1], "RPBE": [3.42, 0.55, 0.0, -0.55]}, "agreement": "The functionals disagree on the sign at 300 °C, where they differ by up to 0.83 eV, or 181% of its mean size.", "by_other_methods": {"about": "Enthalpy at 298 K, partly from measurement. The gases and the solid's free atoms are in each method, in Gaussians, with rev-vdW-DF2's vibrations. The atoms condense by their elements' measured enthalpies of sublimation (CRC Handbook, 2000), and a compound forms from its elements in rev-vdW-DF2. It has no spin–orbit coupling, whose lowering of a heavy atom would put deposition further downhill. No rate or simulation uses it. Against the tabulated enthalpies of 12 reductions of gaseous halides and oxides by H₂, the mean absolute error was 0.46 eV (20% of the mean size) in ωB97M-V, 0.55 (23%) in ωB97M(2) and 0.35 (15%) in CCSD(T). So ωB97M-V missed our pass mark (0.5 eV and 15%). On the 26 reactions by which the slabs' methods were checked, the mean absolute error was 0.72 eV (21% of the mean size) in ωB97M-V, 0.85 (25%) in ωB97M(2) and 0.32 (9.4%) in CCSD(T). On the 3 that burn ligands, the mean absolute error was 1.68 eV (2.7% of the mean size) in ωB97M-V, 1.68 (2.7%) in ωB97M(2) and 0.32 (2.1%) in CCSD(T) (on the 1 that gave a value). No scored case had Rh or Ir.", "enthalpy_at_25_°C_eV": {"CCSD(T)": 0.82, "ωB97M-V": 1.44, "ωB97M(2)": 1.67}}}, "doses": [{"dose": "MoOF4", "sum": "2 MoOF4(g) → Mo(s) + MoO2F2(g) + 6 F*", "steps": [{"step": "MoOF4(g) → MoOF4*", "times": "2", "rev-vdW-DF2": [-3.61, 0.0, 3.8, 3.7, 3.7], "r²SCAN+rVV10": [-4.19, 0.0, 3.8, 3.7, 3.7], "optB88-vdW": [-3.7, 0.0, 3.8, 3.7, 3.7], "RPBE": [-2.01, 0.0, 3.8, 3.7, 3.7]}, {"step": "MoOF4* → MoOF3* + F*, with no saddle by assumption", "times": "2", "note": "Many starts of MoOF4* fell apart as they relaxed on the learned potential PET-MAD, so the simulation lets it split and rejoin with no saddle, beside any path that has one. DFT didn't test that.", "reaction_energy_eV": {"rev-vdW-DF2": -0.59, "r²SCAN+rVV10": -0.57, "optB88-vdW": -0.61, "RPBE": -0.79}}, {"step": "MoOF3* → MoOF2* + F*", "times": "2", "rev-vdW-DF2": [-0.16, 0.44, 8.0, 8.8, 9.4], "r²SCAN+rVV10": [-0.23, 0.38, 8.7, 9.4, 9.9], "optB88-vdW": [-0.16, 0.41, 8.3, 9.1, 9.6], "RPBE": [0.0, 0.64, 5.9, 7.0, 7.9], "bonds_at_the_saddle": "Mo–F 2.38 Å", "log10_prefactor": 12.7}, {"step": "MoO2F2* → MoO2F* + F*", "rev-vdW-DF2": [-0.27, 0.45, 8.3, 9.2, 9.7], "r²SCAN+rVV10": [-0.36, 0.43, 8.5, 9.3, 9.9], "optB88-vdW": [-0.27, 0.42, 8.7, 9.4, 10.0], "RPBE": [-0.16, 0.48, 8.0, 8.9, 9.5], "bonds_at_the_saddle": "Mo–F 2.96 Å", "log10_prefactor": 13.1}, {"step": "MoO2F* → MoOF* + O*", "rev-vdW-DF2": [-0.43, 0.25, 10.0, 10.4, 10.8], "r²SCAN+rVV10": [-0.43, 0.22, 10.3, 10.7, 11.0], "optB88-vdW": [-0.46, 0.22, 10.3, 10.7, 11.0], "RPBE": [-0.49, 0.2, 10.5, 10.9, 11.1], "bonds_at_the_saddle": "Mo–O 2.97 Å", "log10_prefactor": 12.6}, {"step": "MoOF* → MoF* + O*", "rev-vdW-DF2": [-0.1, 0.67, 5.5, 6.8, 7.6], "r²SCAN+rVV10": [-0.15, 0.67, 5.6, 6.8, 7.7], "optB88-vdW": [-0.11, 0.65, 5.8, 7.0, 7.9], "RPBE": [-0.21, 0.56, 6.7, 7.7, 8.5], "bonds_at_the_saddle": "Mo–O 3.62 Å", "log10_prefactor": 12.7}, {"step": "MoOF2* + O* → MoO2F2*, with no saddle by assumption", "times": "2", "note": "Many starts of MoO2F2* fell apart as they relaxed on the learned potential PET-MAD, so the simulation lets it split and rejoin with no saddle, beside any path that has one. DFT didn't test that.", "reaction_energy_eV": {"rev-vdW-DF2": 0.38, "r²SCAN+rVV10": 0.44, "optB88-vdW": 0.4, "RPBE": 0.38}}, {"step": "MoO2F2* → MoO2F2(g)", "rev-vdW-DF2": [4.05, 4.05, -24.8, -17.4, -12.2], "r²SCAN+rVV10": [4.54, 4.54, -30.0, -21.7, -15.9], "optB88-vdW": [4.08, 4.08, -25.1, -17.6, -12.4], "RPBE": [2.51, 2.51, -8.3, -3.8, -0.7], "log10_prefactor": 18.3}, {"step": "MoF* → Mo* + F*", "rev-vdW-DF2": [0.16, 0.58, 6.5, 7.6, 8.3], "r²SCAN+rVV10": [0.12, 0.62, 6.1, 7.2, 8.0], "optB88-vdW": [0.13, 0.55, 6.8, 7.8, 8.5], "RPBE": [0.41, 0.72, 5.0, 6.3, 7.3], "bonds_at_the_saddle": "Mo–F 2.80 Å", "log10_prefactor": 12.7}, {"step": "Mo* → Mo(s)", "reaction_energy_eV": {"rev-vdW-DF2": -1.12, "r²SCAN+rVV10": -1.18, "optB88-vdW": -1.03, "RPBE": -0.99}}]}, {"dose": "NH3", "sum": "2 NH3(g) + 6 F* → N2(g) + 6 HF(g)", "steps": [{"step": "NH3(g) → NH3*", "times": "2", "rev-vdW-DF2": [-1.12, 0.0, 5.3, 5.2, 5.2], "r²SCAN+rVV10": [-1.21, 0.0, 5.3, 5.2, 5.2], "optB88-vdW": [-1.12, 0.0, 5.3, 5.2, 5.2], "RPBE": [-0.67, 0.0, 5.3, 5.2, 5.2]}, {"step": "NH3* + N* → NH2* + NH*", "times": "2", "rev-vdW-DF2": [-0.63, 0.58, 7.3, 8.1, 8.7], "r²SCAN+rVV10": [-0.65, 0.62, 7.0, 7.8, 8.4], "optB88-vdW": [-0.62, 0.6, 7.1, 7.9, 8.5], "RPBE": [-0.45, 0.7, 6.1, 7.1, 7.8], "bonds_at_the_saddle": "N–H 1.22 Å, N–H 1.45 Å", "log10_prefactor": 13.2}, {"step": "NH2* → NH* + H*", "times": "2", "rev-vdW-DF2": [-0.92, 0.52, 9.3, 10.0, 10.5], "r²SCAN+rVV10": [-1.03, 0.5, 9.5, 10.1, 10.6], "optB88-vdW": [-0.89, 0.59, 8.5, 9.3, 9.9], "RPBE": [-0.81, 0.62, 8.2, 9.1, 9.7], "bonds_at_the_saddle": "N–H 1.27 Å", "log10_prefactor": 14.5}, {"step": "NH* → H* + N*", "times": "4", "rev-vdW-DF2": [-0.2, 1.16, 2.6, 4.5, 5.9], "r²SCAN+rVV10": [-0.25, 1.21, 2.1, 4.1, 5.5], "optB88-vdW": [-0.2, 1.22, 2.0, 4.0, 5.4], "RPBE": [-0.2, 1.19, 2.4, 4.3, 5.7], "bonds_at_the_saddle": "N–H 1.30 Å", "log10_prefactor": 14.8}, {"step": "F* + H* → HF*", "times": "6", "rev-vdW-DF2": [1.68, 1.78, -4.8, -1.6, 0.7], "r²SCAN+rVV10": [1.88, 1.99, -7.1, -3.4, -0.9], "optB88-vdW": [1.73, 1.84, -5.5, -2.2, 0.2], "RPBE": [1.46, 1.62, -3.2, -0.2, 1.9], "bonds_at_the_saddle": "F–H 1.16 Å", "log10_prefactor": 14.1}, {"step": "HF* → HF(g)", "times": "6", "rev-vdW-DF2": [0.32, 0.32, 10.9, 11.4, 11.7], "r²SCAN+rVV10": [0.41, 0.41, 9.9, 10.6, 11.0], "optB88-vdW": [0.32, 0.32, 10.8, 11.3, 11.6], "RPBE": [0.05, 0.05, 13.0, 13.1, 13.1], "log10_prefactor": 14.2}, {"step": "2 N* → N2*", "rev-vdW-DF2": [1.97, 2.59, -13.7, -8.9, -5.6], "r²SCAN+rVV10": [2.1, 2.78, -15.8, -10.7, -7.0], "optB88-vdW": [2.07, 2.63, -14.1, -9.3, -5.8], "RPBE": [2.01, 2.6, -13.8, -9.0, -5.6], "bonds_at_the_saddle": "N–N 1.82 Å", "log10_prefactor": 13.8}, {"step": "N2* → N2(g)", "rev-vdW-DF2": [1.61, 1.61, -0.6, 2.4, 4.4], "r²SCAN+rVV10": [1.8, 1.8, -2.6, 0.7, 3.0], "optB88-vdW": [1.5, 1.5, 0.6, 3.3, 5.2], "RPBE": [0.78, 0.78, 8.3, 9.7, 10.6], "log10_prefactor": 16.5}]}]}, "competing_reactions": {"fastest_steps_of_each_reactant_and_ligand": {"MoOF4*": [{"step": "MoOF4* → MoOF3* + F*, with no saddle by assumption", "values": "as above"}, {"step": "MoOF4* → MoF4* + O*", "rev-vdW-DF2": [-0.93, 0.13, 11.3, 11.6, 11.8], "r²SCAN+rVV10": [-0.98, 0.12, 11.4, 11.6, 11.8], "optB88-vdW": [-0.93, 0.12, 11.5, 11.7, 11.8], "RPBE": [-0.93, 0.1, 11.7, 11.9, 12.0], "bonds_at_the_saddle": "Mo–O 2.60 Å", "log10_prefactor": 12.7}, {"step": "MoOF4* → MoOF3* + F*", "rev-vdW-DF2": [-0.59, 0.18, 10.6, 10.9, 11.2], "r²SCAN+rVV10": [-0.57, 0.09, 11.5, 11.7, 11.8], "optB88-vdW": [-0.61, 0.17, 10.7, 11.0, 11.2], "RPBE": [-0.79, 0.37, 8.5, 9.2, 9.7], "bonds_at_the_saddle": "Mo–F 2.42 Å", "log10_prefactor": 12.5}, {"step": "MoOF4* → MoOF4(g)", "rev-vdW-DF2": [3.61, 3.61, -20.1, -13.5, -8.9], "r²SCAN+rVV10": [4.19, 4.19, -26.3, -18.6, -13.3], "optB88-vdW": [3.7, 3.7, -21.1, -14.4, -9.7], "RPBE": [2.01, 2.01, -3.1, 0.5, 3.0], "log10_prefactor": 18.2}], "NH3*": [{"step": "NH3* + N* → NH2* + NH*", "values": "as above"}, {"step": "NH3* → NH2* + H*", "rev-vdW-DF2": [-0.83, 0.76, 5.8, 6.9, 7.7], "r²SCAN+rVV10": [-0.9, 0.78, 5.7, 6.8, 7.6], "optB88-vdW": [-0.82, 0.82, 5.2, 6.4, 7.3], "RPBE": [-0.65, 0.92, 4.1, 5.5, 6.5], "bonds_at_the_saddle": "N–H 1.33 Å", "log10_prefactor": 13.6}, {"step": "NH3* → NH3(g)", "rev-vdW-DF2": [1.12, 1.12, 4.3, 6.2, 7.5], "r²SCAN+rVV10": [1.21, 1.21, 3.3, 5.4, 6.8], "optB88-vdW": [1.12, 1.12, 4.3, 6.2, 7.4], "RPBE": [0.67, 0.67, 9.1, 10.2, 10.8], "log10_prefactor": 16.0}]}, "the_precursor_alone": {"about": "One dose and purge of the precursor on the clean face at 400 °C, in rev-vdW-DF2's simulation.", "gases_given_off_less_taken_up_per_nm2": {"MoOF4(g)": -6.8, "MoF5(g)": 2.8, "MoO2F2(g)": 0.8, "MoOF3(g)": 0.39, "MoF4(g)": 0.15}, "left_on_each_nm2": {"F*": 9.5, "O*": 4.8}, "doubt": "For its gases to leave at 400 °C, the model's crowding has to weaken their binding: MoF5's by at least 1.3 eV, MoO2F2's by at least 1.5 eV and MoOF3's by at least 1.5 eV. On a real face they may stay, or react in another way.", "one_of_its_routes": "MoOF4(g) → 1/5 Mo(s) + 4/5 MoF5(g) + O*", "steps": [{"step": "MoOF4(g) → MoOF4*", "values": "as above"}, {"step": "MoOF4* → MoF4* + O*", "times": "4/5", "values": "as above"}, {"step": "MoOF4* → MoOF3* + F*, with no saddle by assumption", "times": "1/5", "values": "as above"}, {"step": "MoOF3* → MoF3* + O*", "times": "1/5", "rev-vdW-DF2": [-0.43, 0.38, 8.9, 9.6, 10.1], "r²SCAN+rVV10": [-0.48, 0.34, 9.3, 9.9, 10.3], "optB88-vdW": [-0.42, 0.37, 9.0, 9.6, 10.1], "RPBE": [-0.37, 0.45, 8.1, 8.9, 9.5], "bonds_at_the_saddle": "Mo–O 2.86 Å", "log10_prefactor": 12.9}, {"step": "MoF3* → MoF2* + F*", "times": "1/5", "rev-vdW-DF2": [-0.44, 0.35, 9.0, 9.7, 10.1], "r²SCAN+rVV10": [-0.51, 0.34, 9.2, 9.8, 10.2], "optB88-vdW": [-0.47, 0.33, 9.2, 9.8, 10.3], "RPBE": [-0.25, 0.53, 7.1, 8.1, 8.8], "bonds_at_the_saddle": "Mo–F 2.26 Å", "log10_prefactor": 12.8}, {"step": "MoF2* → MoF* + F*", "times": "1/5", "rev-vdW-DF2": [0.3, 0.93, 4.0, 5.7, 6.9], "r²SCAN+rVV10": [0.25, 0.94, 3.9, 5.6, 6.8], "optB88-vdW": [0.3, 0.93, 4.0, 5.7, 7.0], "RPBE": [0.15, 0.79, 5.5, 6.9, 8.0], "bonds_at_the_saddle": "Mo–F 2.29 Å", "log10_prefactor": 13.9}, {"step": "MoF* → Mo* + F*", "times": "1/5", "values": "as above"}, {"step": "MoF4* + F* → MoF5*, with no saddle by assumption", "times": "4/5", "note": "Many starts of MoF5* fell apart as they relaxed on the learned potential PET-MAD, so the simulation lets it split and rejoin with no saddle, beside any path that has one. DFT didn't test that.", "reaction_energy_eV": {"rev-vdW-DF2": 0.63, "r²SCAN+rVV10": 0.6, "optB88-vdW": 0.64, "RPBE": 0.44}}, {"step": "MoF5* → MoF5(g)", "times": "4/5", "rev-vdW-DF2": [4.0, 4.0, -23.3, -16.0, -11.0], "r²SCAN+rVV10": [4.52, 4.52, -28.8, -20.6, -14.8], "optB88-vdW": [4.08, 4.08, -24.1, -16.7, -11.6], "RPBE": [2.62, 2.62, -8.6, -3.9, -0.6], "log10_prefactor": 19.2}, {"step": "Mo* → Mo(s)", "times": "1/5", "values": "as above"}]}, "by_thermodynamics": {"about": "Each reactant's most favourable overall reaction by itself or with the film, whatever its rate, among the calculated solids and this network's gases, by rev-vdW-DF2's free energy at 300 °C.", "MoOF4": "none", "NH3": {"reaction": "2 Mo(s) + NH3(g) → Mo2N(s) + 3/2 H2(g)", "electronic energy, and free energy at 200, 300 and 400 °C with each gas at 1 bar, in eV": {"rev-vdW-DF2": [-0.29, -0.78, -0.82, -0.86], "r²SCAN+rVV10": [-0.12, -0.61, -0.64, -0.69], "optB88-vdW": [-0.35, -0.84, -0.88, -0.92], "RPBE": [0.37, -0.12, -0.16, -0.2]}, "agreement": "The functionals agree on the sign at 300 °C, where they differ by up to 0.72 eV, or 115% of its mean size."}}, "decomposition_in_the_gas": {"method": "Single points in Gaussian bases in our DFT code, on PBE0-D3(BJ) structures, for the single steps that a search with the learned potential OrbMol-v2 found likeliest. Saddles have transition-state theory's rates, and bonds that break without one a ceiling, from rejoining at every collision. The rates are for 10 Pa of the vapour in 100 Pa of N2, and are forward ones alone, so less is lost where the products rejoin. Surfaces, chains and routes of several steps aren't counted, and can be far faster. Against 5 measured rates of silanes' and aluminium alkyls' eliminations at high pressure, the rates were off by a mean factor of 18.1 in ωB97M-V, 19.8 in PBE0-D3(BJ) and 86.0 in r²SCAN-D4. As free-energy barriers, in ωB97M-V, 8 differences between them of over 0.2 eV (0.68 on average) were 29% off, and 100% had the right sign. So ωB97M-V missed our pass mark (tenfold, with differences under 50% off and 85% right in sign). No transition metal's rate was checked, nor the slowing at low pressure. These rates aren't in the simulation.", "MoOF4": {"fastest_at_400_°C": "MoOF4 → MoOF3 + F", "log10 of a ceiling on the calculated channels' forward rate per second at 200, 300 and 400 °C": {"ωB97M-V": [-27.2, -19.4, -14.2], "PBE0-D3(BJ)": [-27.4, -19.6, -14.3], "r²SCAN-D4": [-32.3, -23.6, -17.5], "ωB97M(2)": [-28.7, -20.7, -15.2], "CCSD(T)": [-27.8, -19.9, -14.6]}}, "NH3": {"fastest_at_400_°C": "NH3 → NH2 + H", "log10 of a ceiling on the calculated channels' forward rate per second at 200, 300 and 400 °C": {"ωB97M-V": [-38.2, -29.6, -23.6], "PBE0-D3(BJ)": [-36.8, -28.6, -22.7], "r²SCAN-D4": [-36.3, -28.1, -22.3], "ωB97M(2)": [-38.4, -29.8, -23.8], "CCSD(T)": [-37.9, -29.4, -23.5]}}}}, "simulated_growth": {"about": "Simulated every 25 °C. Growth is the metal's atoms a nm² in the last cycle, and counts from 0.15. It's unlimited, as in chemical vapour deposition, if it's over 30 or if a dose of the precursor by itself still deposits over a quarter as much after 200 to 1,900 s of it, on the shared steps, which lack any traps or routes that this cycle's add. That deposit may then still be changing, by tenfold or more. What one reactant deposits otherwise is named at about that share, and etching is a net loss of the metal. Such rates assume an endless supply of gas. Self-limited growth needn't be saturated, since the cycle may clear the residues that stop a reactant by itself. A window is where growth is self-limited, the metal's share of the deposit is within 9 at.% of the film's, the precursor doesn't go on depositing with its residues, and no foreign solid is named. One is named only if it's favoured at the end of every dose (in unlimited growth, of the precursor's), among the elements and the incomplete set of compounds, nearly all binary, that were calculated. The face also has to hold over one atom a nm² of each of its foreign elements, even if only in whole ligands, so a solid may be favoured within a window too. Of several, the one that gains most for each of its atoms is named, though another may be more stable. Where the cycles swing, and no solid passes that test in all of them, one that passes it in over half of them is named. All four functionals put every checked deposition from a halide, a carbonyl or RuO4 too far uphill, by about half of its enthalpy's mean size, so a lack of growth, or etching, may be false even where they agree.", "doubt": "Up to 400 °C the film is etched as MoF4 in only some functionals (350 to 400 °C in RPBE), so that may be their error. Near or below the simulated amounts of O*, DFT's layers rebuild the face or react, so their saturation is unsure, and a real face may go on reacting.", "rev-vdW-DF2": {"outcomes": {"50 to 400 °C": "no growth of Mo, with solid MoN favoured", "425 °C": "no growth of Mo, with solid Mo2N favoured", "450 °C": "no growth of Mo", "475 to 550 °C": "self-limited growth", "575 to 650 °C": "no growth of Mo"}, "°C": [100, 150, 200, 250, 300, 350, 400], "Mo in a cycle": [0, 0, 0, 0, 0, 0, 0], "Mo from the precursor alone": [0, 0, 0, 0, 0, 0, 0], "where_the_layer_swings_from_cycle_to_cycle_so_that_the_last_ones'_mean_is_given": "525 and 600 to 625 °C", "at_400_°C_where_the_cycles_give_no_growth": {"left_on_each_nm2": {"N*": 8.7, "F*": 7.0, "O*": 7.0}}}, "r²SCAN+rVV10": {"outcomes": {"50 °C": "no growth of Mo", "75 °C": "no growth of Mo, with solid MoF3 favoured", "100 to 475 °C": "no growth of Mo, with solid MoN favoured", "500 to 650 °C": "no growth of Mo"}, "°C": [100, 150, 200, 250, 300, 350, 400], "Mo in a cycle": [0, 0, 0, 0, 0, 0, 0], "Mo from the precursor alone": [0, 0, 0, 0, 0, 0, 0], "still_changing_in_the_last_cycle": "500 °C", "where_the_layer_swings_from_cycle_to_cycle_so_that_the_last_ones'_mean_is_given": "575 to 625 °C", "at_400_°C_where_the_cycles_give_no_growth": {"left_on_each_nm2": {"N*": 10, "O*": 10, "F*": 4.0}}}, "optB88-vdW": {"outcomes": {"50 °C": "no growth of Mo, with solid MoO2 favoured", "75 to 400 °C": "no growth of Mo, with solid MoN favoured", "425 to 450 °C": "no growth of Mo, with solid Mo2N favoured", "475 °C": "no growth of Mo", "500 to 575 °C": "self-limited growth", "600 to 650 °C": "no growth of Mo"}, "°C": [100, 150, 200, 250, 300, 350, 400], "Mo in a cycle": [0, 0, 0, 0, 0, 0, 0], "Mo from the precursor alone": [0, 0, 0, 0, 0, 0, 0], "still_changing_in_the_last_cycle": "650 °C", "where_the_layer_swings_from_cycle_to_cycle_so_that_the_last_ones'_mean_is_given": "575 to 625 °C", "at_400_°C_where_the_cycles_give_no_growth": {"left_on_each_nm2": {"F*": 8.2, "N*": 8.1, "O*": 6.0}}}, "RPBE": {"outcomes": {"50 to 325 °C": "no growth of Mo", "350 to 650 °C": "etching"}, "°C": [100, 150, 200, 250, 300, 350, 400], "Mo in a cycle": [0, 0, 0, 0, 0, -0.81, -0.81], "Mo from the precursor alone": [0, 0, 0, 0, 0, 0, 0], "at_325_°C_where_the_cycles_give_no_growth": {"left_on_each_nm2": {"F*": 14, "N*": 8.0, "O*": 0.58}}}, "rev-vdW-DF2, if every adsorbate crowds every other": {"50 °C": "no growth of Mo", "75 to 425 °C": "no growth of Mo, with solid MoO2 favoured", "450 to 500 °C": "no growth of Mo", "525 to 575 °C": "etching", "600 to 650 °C": "self-limited growth"}, "rev-vdW-DF2, if a metal atom can join or leave the film with one halogen, as at a kink": {"50 to 400 °C": "no growth of Mo, with solid MoN favoured", "425 °C": "no growth of Mo, with solid Mo2N favoured", "450 to 600 °C": "no growth of Mo", "625 °C": "self-limited growth", "650 °C": "no growth of Mo"}}, "one_simulated_cycle": {"about": "Cycle 100 of rev-vdW-DF2's simulation at 475 °C, on each nm². Only the largest amounts are given.", "doses": [{"dose": "MoOF4", "gases_given_off_less_taken_up": {"MoOF4(g)": -1.9, "MoO2F2(g)": 0.82, "MoF5(g)": 0.4, "MoOF3(g)": 0.29, "N2(g)": 0.076, "MoF4(g)": 0.049}, "left_after_its_purge": {"F*": 8.1, "N*": 7.7, "O*": 6.2}}, {"dose": "NH3", "gases_given_off_less_taken_up": {"H2(g)": 12, "NH3(g)": -9.2, "N2(g)": 4.5, "HF(g)": 3.0}, "left_after_its_purge": {"N*": 7.9, "O*": 6.2, "F*": 5.0}}]}, "simulated_window_up_to_400_°C": {"rev-vdW-DF2": "none", "r²SCAN+rVV10": "none", "optB88-vdW": "none", "RPBE": "none", "agreement": "No functional has one.", "rev-vdW-DF2, if every adsorbate crowds every other": "none", "rev-vdW-DF2, if a metal atom can join or leave the film with one halogen, as at a kink": "none", "solids_within_a_cycle": "At 475 °C rev-vdW-DF2 favours solid MoO2 after MoOF4, by 0.15 eV an atom; and MoN after NH3, by 0.17 eV an atom. The model keeps such atoms on top, for another dose to remove, so a real film may be less pure, or that solid."}}